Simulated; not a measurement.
{"formula": "Ba2RhPt", "space_group": "Amm2", "property": "relaxed structure and formation energy", "method": {"name": "r²SCAN", "program": "our DFT code", "known_error": "On alloys and other crystals with few anions or none in our tests, it missed measured formation enthalpies by 0.05 eV per atom and volumes by 1.5% on average. Its competing phases and elements may have used any of our builds. Put on one zero, their energies agreed within 0.13 meV per atom in nine of ten, but about one magnetic run in fifty ended in another state."}, "notes": ["A learned potential took the relaxation's first steps, and DFT finished it. No distortion of lower symmetry was looked for, except any that an order of spins or orbitals brings, so the crystal may be unstable against one.", "The values with spin–orbit coupling rest on a further run, with no atom moved. All the others leave it out. In our tests on six compounds, our DFT code and VASP differed by 0.01 eV per atom on average in the coupling's effect on the formation energy.", "The hull is built from a list of measured and predicted phases of these elements, in the same method. Most of those were relaxed by a learned potential and then loosely by DFT, which in a few left the potential's cell as it was.", "In our tests the cohesive energies of 22 transition metals missed by 0.4 eV per atom on average, and a compound carries its elements' errors in proportion.", "The states at the Fermi level are averaged over about 0.1 eV.", "A label such as Ba1 counts that element's sites, in the structure's order.", "The formation energy is relative to bcc Ba, fcc Rh and fcc Pt."], "caution": "Some of these results are doubtful; see the notes after them.", "structure": {"cell": {"a": 4.817, "b": 4.805, "c": 10.712}, "sites": [["Ba", "2a", 0, 0, 0], ["Ba", "2b", 0.5, 0, 0.2892], ["Rh", "2a", 0, 0, 0.6737], ["Pt", "2b", 0.5, 0, 0.5988]], "relaxed_in": "r²SCAN", "before_relaxation": {"source": "a calculated one from the Alexandria database", "space_group": "Amm2", "cell": {"a": 4.839, "b": 4.855, "c": 10.85}, "sites": [["Ba", "2a", 0, 0, 0], ["Ba", "2b", 0.5, 0, 0.2906], ["Rh", "2a", 0, 0, 0.6792], ["Pt", "2b", 0.5, 0, 0.6001]]}}, "values": {"formation_energy_eV_per_atom": -0.511, "energy_above_hull_meV_per_atom": 51, "cohesive_energy_eV_per_atom": 4.31, "band_gap_eV": 0.0, "states_at_fermi_level_per_eV_per_atom": 0.5, "unenhanced_sommerfeld_coefficient_mJ_per_K2_per_mol_of_atoms": 1.18, "density_g_per_cm3": 7.67, "volume_Å3_per_atom": 30.99, "magnetic_order": "none", "formation_energy_with_spin_orbit_eV_per_atom": -0.492, "band_gap_with_spin_orbit_eV": 0.0, "states_at_fermi_level_with_spin_orbit_per_eV_per_atom": 0.56, "dimensions_of_bonding": 3, "is_polar": true, "nearest_neighbours_Å": {"Rh–Pt": 2.54, "Ba–Rh": 3.04, "Ba–Pt": 3.15}, "neighbours": {"Ba1": "3 Rh (2 at 3.04 and 1 at 3.49 Å, the nearest two 104° apart), 4 Pt at 3.56 Å and 6 Ba (2 at 3.92 and 4 at 4.08 Å)", "Ba2": "3 Pt (2 at 3.15 and 1 at 3.32 Å), 4 Rh at 3.62 Å and 6 Ba (2 at 3.92 and 4 at 4.08 Å)", "Rh": "2 Pt at 2.54 Å (143° apart) and 7 Ba (2 at 3.04, 1 at 3.49 and 4 at 3.62 Å)", "Pt": "2 Rh at 2.54 Å (143° apart) and 7 Ba (2 at 3.15, 1 at 3.32 and 4 at 3.56 Å)"}, "lowest_mixture_of_other_formulas": [{"formula": "Ba2Rh3", "space_group": "Cmce", "share_of_atoms": 0.417, "formation_energy_eV_per_atom": -0.202, "structure_is_from": "OQMD"}, {"formula": "BaPt", "space_group": "P6_3/mmc", "share_of_atoms": 0.333, "formation_energy_eV_per_atom": -0.893, "structure_is_from": "the Materials Project"}, {"formula": "Ba2Pt", "space_group": "R-3m", "share_of_atoms": 0.25, "formation_energy_eV_per_atom": -0.723, "structure_is_from": "Alexandria"}], "energy_above_that_mixture_meV_per_atom": 51}, "notes_on_the_results": {"notes": ["Another structure of this formula, one from Alexandria in space group R3m, lies 50 meV per atom below the crystal. That structure has a formation energy of −0.561 eV per atom and 37.3 Å³ per atom, and is listed with 4 atoms in its primitive cell. On its own mesh of k-points, that structure's gap is zero in r²SCAN.", "No lower state came from starting with parallel or opposed spins."]}, "run_times": {"relaxation_and_ground_state": ["The learned potential PET-MAD, first guess at the structure, which DFT may not use (4 atoms): 13 s on 4 vCPUs (AMD EPYC).", "Our DFT code, r²SCAN single point, 9 runs: from 7 s (4 atoms, 256 k-points, light settings) to 32 s (8 atoms, 128 k-points, spin-polarised, light settings) on 4 vCPUs, summing to 2.8 min.", "Our DFT code, r²SCAN relaxation (4 atoms, 320 k-points, 6 steps): 20 s on 4 vCPUs (AMD EPYC).", "Our DFT code, r²SCAN relaxation (4 atoms, 1,792 k-points, 5 steps): 21 s on 16 vCPUs (AMD EPYC).", "Our DFT code, r²SCAN single point with band energies (4 atoms, 420 k-points, bands at 268 k-points): 19 s on 4 vCPUs (AMD EPYC).", "Our DFT code, r²SCAN single point with density of states (4 atoms, 1,296 k-points): 44 s on 4 vCPUs (Intel Xeon).", "Our DFT code, r²SCAN+SOC single point with density of states (4 atoms, 1,296 k-points): 26 s on 16 vCPUs (AMD EPYC).", "Together these used 30 vCPU-minutes."]}}